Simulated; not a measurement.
{"formula": "Mg5MnSe6", "space_group": "C2/m", "property": "altermagnetism and spin splitting", "method": {"name": "r²SCAN", "program": "dft", "known_error": "Its classing of a given order agreed with a second analysis for all 137 antiferromagnets in our tests, so it is as sure as the calculated order and structure."}, "notes": ["These values belong to the calculated collinear order, which may well not be the real one, and another order would have others.", "In the calculated order, spins are opposed in half of the Mn–Mn pairs at 6.70 Å and in all at 7.73 Å. The real crystal's pattern can be another.", "The remaining notes are on the crystal's structure and ground state.", "r²SCAN can choose the wrong magnetic order, or give one to a crystal that really has none."], "caution": "The crystal's structure or ground state is in some doubt; see the notes after the results.", "values": {"is_altermagnet": false, "largest_spin_moment_within_a_sphere_μB": 4.45}, "structure": {"cell": {"a": 6.698, "b": 11.601, "c": 6.698, "beta": 109.46}, "sites": [["Mg", "2a", 0, 0, 0], ["Mg", "4g", 0, 0.3337, 0], ["Mg", "4h", 0, 0.1668, 0.5], ["Mn", "2d", 0, 0.5, 0.5], ["Se", "4i", 0.2504, 0, 0.7493], ["Se", "8j", 0.2495, 0.3336, 0.7495]], "relaxed_in": "r²SCAN", "starting_structure": "a calculated one from the Alexandria database"}, "ground_state": {"method": "r²SCAN", "program": "dft", "energy_above_hull_meV_per_atom": 20, "magnetic_order": "antiferromagnetic"}, "notes_on_the_results": {"notes": ["It isn't an altermagnet, since a translation takes one spin's atoms to the other's, which makes the two spins' bands the same at every k-point. None of the orders that were searched is one.", "The remaining notes are on the crystal's structure and ground state.", "Without a U, the gap in r²SCAN of a compound with moments on an open d shell can be several times too narrow."]}}